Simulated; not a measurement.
{"formula": "LaNbVO6", "space_group": "C2", "property": "effective masses", "method": {"name": "r²SCAN+U without spin–orbit coupling or phonons, as the bare bands' conductivity masses, averaged over each edge's carriers at 300 K", "program": "The DFT code and BoltzTraP2 26.3.1"}, "notes": ["A carrier's mass is the harmonic mean over directions.", "The distance to the next band is the least at one k-point, among the states within 0.1 eV of the edge.", "A density-of-states mass is that of one band with both spins which would hold as many carriers.", "The moments are held in their order, which a real crystal may have lost at 300 K. Another order, even of nearly the same energy, can halve or double a heavy mass.", "Values are capped at 50 mₑ. A heavier mass is only rough, and the interpolation's noise can make it far too light.", "These masses can depend strongly on the U, and with the same U two codes differed by a quarter in one of our tests. Real carriers in such a crystal may hop as small polarons, which are left out.", "Coordinates of k are in the reciprocal axes of the conventional cell.", "The remaining notes are on the crystal's structure and ground state.", "r²SCAN+U can choose the wrong magnetic order, or give one to a crystal that really has none.", "A U can give moments to a compound with one d electron that really has none, as it does the metal SrVO₃, and VO₂, whose ions really pair."], "caution": "Some of these results are doubtful; see the notes after them.", "structure": {"cell": {"a": 5.113, "b": 9.087, "c": 5.185, "beta": 91.37}, "sites": [["La", "2a", 0, 0, 0], ["Nb", "2b", 0, 0.6605, 0.5], ["V", "2b", 0, 0.3352, 0.5], ["O", "4c", 0.125, 0.4973, 0.2874], ["O", "4c", 0.1817, 0.1861, 0.2864], ["O", "4c", 0.1961, 0.8142, 0.2968]], "relaxed_in": "r²SCAN+U (U = 1 eV on V)", "starting_structure": "a calculated one from the Alexandria database"}, "values": {"electron_mass_mₑ": 17, "electron_masses_by_direction_mₑ": {"at 16° from [101]": 12, "along b": 17, "at 15° from [10−1]": 32}, "electron_density_of_states_mass_mₑ": 16, "effective_density_of_conduction_states_at_300_K_per_cm3": 1.6e+21, "conduction_bottom_at": "near k = (0.17, 1, 0.21)", "distance_to_the_next_conduction_band_of_its_spin_eV": 0.02, "distance_to_the_conduction_bottom_of_the_other_spin_eV": 0.66, "hole_mass_mₑ": 11, "hole_masses_by_direction_mₑ": {"along [10−1]": 3.9, "along b": "over 50", "along [101]": "over 50"}, "hole_density_of_states_mass_mₑ": 14, "effective_density_of_valence_states_at_300_K_per_cm3": 1.4e+21, "valence_top_at": "near k = (0, 0.71, 0.49)", "distance_to_the_next_valence_band_of_its_spin_eV": 1.52, "distance_to_the_valence_top_of_the_other_spin_eV": 1.53}, "ground_state": {"method": "r²SCAN+U", "program": "dft", "energy_above_hull_meV_per_atom": 61, "magnetic_order": "ferromagnetic", "kind_of_order_is_decided_in_this_method": false}, "notes_on_the_results": {"notes": ["Holes, whose edge lies at a point near k = (0, 0.71, 0.49): 3.94 mₑ along [10−1], 52 along b and 80 along [101], with a harmonic mean of 10.5. Their density-of-states mass, that of one band with both spins which would hold as many carriers as all their valleys do, is 14.4 mₑ. At the edge's own wavevector, the next band of its spin lies 1.75 eV lower. Among the states within 0.1 eV of the edge, that vertical distance falls to about 1.52 eV. The other spin's edge lies about 1.53 eV lower.", "HSE06 puts the valence top at zone-boundary point k = (0, 1, 0.5), so the holes' masses may differ from these.", "The gap of these bands, 1.42 eV, is well under HSE06's, 3.04, but HSE06 can overstate the gaps of such compounds, so either may be the nearer.", "The remaining notes are on the crystal's structure and ground state.", "The magnetic order is undecided, since the lowest states are too close to rank with confidence.", "The gap depends on the order: in r²SCAN+U and on the same k-points, another state, with opposed spins and no net moment, has a gap that is 0.07 eV wider."], "on_the_method": {"known_error": "We have no test on magnets or on bands as narrow as its electrons' and holes', whose masses depend strongly on the functional and the U, and whose real carriers often hop as small polarons."}}, "run_times": {"this_property": ["r²SCAN+U single point with band energies, 6 runs (9 atoms, 384 k-points, spin-polarised): from 21 s (bands at 2 k-points) to 53 s (bands at 320 k-points) on 16 vCPUs (AMD EPYC), summing to 3.2 min.", "BoltzTraP2, band interpolation and Boltzmann transport (9 atoms, 3 bands, 395 irreducible k-points): 11 s on 4 vCPUs (AMD EPYC).", "Together these used 51 vCPU-minutes."]}}